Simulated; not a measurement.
{"formula": "Ag5O2(PO4)2", "space_group": "P-1", "property": "electric field gradients and quadrupole couplings", "method": {"name": "r²SCAN", "program": "dft", "known_error": "In our tests on 74 crystals, none a known magnet or with a U, 83 quadrupole couplings lay typically 10% from the measured ones, but small ones can be far off, and in four salts with nearly degenerate d orbitals Fe's Mössbauer splittings were mostly 1.6 to 3 times too large."}, "notes": ["The gradients are for atoms at rest. Vzz is the tensor's principal value of largest size. A coupling is the size of eQVzz/h, for the isotope's tabulated quadrupole moment Q (Stone, IAEA, INDC(NDS)-0833, 2021). A site's number counts its element's sites in the structure's order.", "The gradients are those of the magnetic state, whose order, uneven filling of the orbitals or slight distortion can give a site a gradient or an asymmetry that the structure's symmetry forbids. Where it makes a site's atoms differ, the largest is given. An NQR line leaves out the hyperfine field of that order, which would split it.", "The remaining notes are on the crystal's structure and ground state.", "r²SCAN can choose the wrong magnetic order, or give one to a crystal that really has none."], "caution": "Some of these results are doubtful; see the notes after them.", "structure": {"cell": {"a": 5.294, "b": 5.854, "c": 7.965, "alpha": 98.49, "beta": 92.67, "gamma": 109.11}, "sites": [["Ag", "1a", 0, 0, 0], ["Ag", "2i", 0.0999, 0.2851, 0.6131], ["Ag", "2i", 0.3076, 0.6727, 0.0314], ["P", "2i", 0.4573, 0.1573, 0.2974], ["O", "2i", 0.0353, 0.4168, 0.8522], ["O", "2i", 0.1936, 0.0769, 0.3848], ["O", "2i", 0.323, 0.6469, 0.5797], ["O", "2i", 0.3858, 0.2602, 0.1359], ["O", "2i", 0.4525, 0.0636, 0.7651]], "relaxed_in": "r²SCAN", "starting_structure": "a calculated one from the Open Quantum Materials Database"}, "values": {"sites": {"Ag1": {"Vzz_1e21_V_per_m2": -13.4, "asymmetry": 0.36}, "Ag2": {"Vzz_1e21_V_per_m2": -6.29, "asymmetry": 0.79}, "Ag3": {"Vzz_1e21_V_per_m2": 2.36, "asymmetry": 0.41}, "P": {"Vzz_1e21_V_per_m2": -1.99, "asymmetry": 0.89}, "O1": {"Vzz_1e21_V_per_m2": -18.3, "asymmetry": 0.1, "Vzz_axis": "at 89° to its shortest bond (to Ag)", "isotope": "17O", "quadrupole_coupling_size_MHz": 11.3, "highest_NQR_line_MHz": 3.39}, "O2": {"Vzz_1e21_V_per_m2": -8.95, "asymmetry": 0.87, "Vzz_axis": "at 88° to its shortest bond (to P)", "isotope": "17O", "quadrupole_coupling_size_MHz": 5.54, "highest_NQR_line_MHz": 1.5}, "O3": {"Vzz_1e21_V_per_m2": 9.17, "asymmetry": 0.65, "Vzz_axis": "at 20° to its shortest bond (to P)", "isotope": "17O", "quadrupole_coupling_size_MHz": 5.68, "highest_NQR_line_MHz": 1.59}, "O4": {"Vzz_1e21_V_per_m2": -7.9, "asymmetry": 0.83, "Vzz_axis": "at 81° to its shortest bond (to P)", "isotope": "17O", "quadrupole_coupling_size_MHz": 4.89, "highest_NQR_line_MHz": 1.33}, "O5": {"Vzz_1e21_V_per_m2": 8.66, "asymmetry": 0.91, "Vzz_axis": "at 23° to its shortest bond (to P)", "isotope": "17O", "quadrupole_coupling_size_MHz": 5.36, "highest_NQR_line_MHz": 1.44}}}, "ground_state": {"method": "r²SCAN", "program": "dft", "energy_above_hull_meV_per_atom": 42, "magnetic_order": "antiferromagnetic"}, "notes_on_the_results": {"notes": ["By Löwdin's projections, O1's p orbital along the axis of Vzz holds 1.93 electrons, and the two across it 1.48 each on average; O2's p orbital along the axis of Vzz holds 1.83 electrons, and the two across it 1.63 each on average; O3's p orbital along the axis of Vzz holds 1.55 electrons, and the two across it 1.76 each on average. These counts move charge from anions to cations, so they compare only between sites with like neighbours, and to about 0.03 electron. In our tests such counts followed large changes of a gradient, but not always those of about 10%.", "Where the asymmetry is near 1, Vzz's sign and axis say little.", "The remaining notes are on the crystal's structure and ground state.", "In r²SCAN, a gap as narrow as this crystal's is often half the real one, or less."]}, "run_times": {"this_property": ["r²SCAN single point with electric field gradients (34 atoms, 210 k-points, spin-polarised): 3.7 min on 16 vCPUs (AMD EPYC).", "r²SCAN single point (34 atoms, 210 k-points, spin-polarised): 5.3 min on 16 vCPUs (AMD EPYC).", "Together these used 2.4 vCPU-hours."]}}